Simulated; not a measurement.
{"step": "acac* → CH3C(O)CHC(CH2)O* + H*", "abbreviations": {"acac": "acetylacetonate, C5H7O2"}, "face": "CoSi(100)", "about": "Part of a network of reactions for the thermal atomic layer deposition of CoSi on itself. The slab was cut from the crystal at rev-vdW-DF2's lattice (a = 4.419 Å), and is 7.5 Å thick, with its lowest 50% of atoms held and Co and Si outermost. In rev-vdW-DF2 it had the lowest surface energy, by only 1 to 3%, of 29 endings of 6 low-index faces that aren't polar, each in its smallest cell, at chemical potentials midway between those of the film's equilibria with its two neighbouring solids. In rev-vdW-DF2's tests of this slab with Cl, CO and an adatom, a finer k-mesh than the energies' moved an energy of adsorption by up to 0.008 eV (0.5%), a wider cell (where the site was the same) by 0.005 eV (0.3%), and more held layers by 0.01 eV (0.7%), where the percentages are of those energies' mean size. The clean slab has no moment in rev-vdW-DF2, but r²SCAN+rVV10 has a magnetic state that is 20 meV an atom lower, which isn't used.", "method": "Plane-wave PAW DFT in our DFT code. rev-vdW-DF2 made the structures and vibrations, from starts that learned potentials proposed, and r²SCAN+rVV10, optB88-vdW and RPBE are single points on those structures. optB88-vdW is close kin to rev-vdW-DF2, so their agreement shows little, and RPBE has no dispersion, so it binds large fragments too weakly. A star marks what is adsorbed. Each fragment is alone in its cell on a clean face, where a film that grows is crowded and rough. Energies are electronic, with no zero-point energy unless they say so. The slab is Co48Si48, with its lowest 48 atoms held, in a cell of 1.17 nm² by 25 Å, with a dipole correction. Its k-mesh is 2×2 shifted for structures and 3×3 for energies, which are extrapolated from a Gaussian smearing of 0.2 eV. Each energy had a search for lower electronic states. rev-vdW-DF2's also tested for a magnet, and the other methods have spin only where it found one. Wavenumbers are with the slab held still, so by the reduced mass the stretch of a bond to one of its atoms is too low, by up to about half where that atom is much the lighter. Reactants and products are each at their lowest found, and apart, from runs that aren't among those timed here. Atoms count as bonded within 1.22 times the sum of their covalent radii plus 0.1 Å, and hollows of different stacking aren't told apart.", "search": "The learned potential PET-MAD began 18 scans and 40 guesses with the bonds half made, and refined the lowest, which it also tried at 24 other places. Another learned potential climbed from 32 copies of the lowest tops. DFT tried 4 of the lowest paths, and a lower one may exist. Moves between sites and conformers are taken to be faster than the step. One calculator jumped between all these structures, which is the likely cause of any warning on its trajectory's energy.", "known_errors": ["Against 15 barriers of small molecules on Ru, Rh, Ir and NiAl, derived from measurements (three are those of functionals that match molecular beams, one of them RPBE), the mean absolute error was 0.41 eV (46% of the mean size) in rev-vdW-DF2, 0.50 (55%) in r²SCAN+rVV10, 0.35 (39%) in optB88-vdW and 0.16 (18%) in RPBE. On average rev-vdW-DF2 put the 7 from the gas 0.56 eV (77%) too low, the 5 splittings on the surface 0.29 eV (31%) too low and the 3 recombinations 0.28 eV (22%) too high. In rev-vdW-DF2, 29 differences between them of over 0.2 eV (0.87 on average) were 58% off, and 86% had the right sign. So rev-vdW-DF2 missed our pass mark (0.2 eV and 25%, with differences under 50% off and 85% right in sign). RPBE met it. Trends between faces are barely tested. No measured case had a halogen, a precursor or a large ligand, or was on Mo or a silicide.", "A random 162 steps were searched again on PET-MAD alone, about three times as hard and from another seed. In rev-vdW-DF2 its top was over 0.1 eV lower (about 14% of a typical barrier) in 24, and that much higher in 11. Only 10 of the lower ones were converged saddles that lead to the products, and those were at most 0.5 eV lower.", "As a test of the program alone, VASP made r²SCAN+rVV10 single points on the same structures for 1099 steps of smaller fragments without spin. Its barriers differed from our DFT code's by a mean 0.004 eV (0.6% of their mean size), and by at most 0.03."], "outcome": "The top is a saddle that was converged on DFT's forces, with a negative curvature along its mode. DFT relaxations from its two sides gave the structures before and after it. Those could stop at 0.05 eV/Å, so either may be a shelf and no true minimum.", "top_above_the_reactants_eV": {"rev-vdW-DF2": 0.68, "r²SCAN+rVV10": 0.69, "optB88-vdW": 0.71, "RPBE": 0.69, "range": "0.03 eV, 4% of their mean size (0.03 eV without RPBE)"}, "reaction_energy_eV": {"rev-vdW-DF2": 0.12, "r²SCAN+rVV10": 0.13, "optB88-vdW": 0.09, "RPBE": 0.13, "range": "0.04 eV, 34% of their mean size (0.04 eV without RPBE)", "signs": "agree"}, "rates": {"about": "By transition-state theory, at kT/h over the highest in free energy of the top and the two sides, with no tunnelling, diffusion or count of equivalent paths. Where two fragments meet, a constant is per site, and is to be multiplied by both coverages. The adsorbate's atoms vibrate harmonically on a rigid slab, with imaginary modes and those under 50 cm⁻¹ raised to that, which understates the entropy of what is loosely bound.", "°C": [200, 300, 400], "forward": {"rev-vdW-DF2_zero_point_change_to_the_top_eV": -0.11, "rev-vdW-DF2_prefactor_over_the_top_at_300_°C_per_s": "3.1e+12", "log10_rate_constant_per_s": {"rev-vdW-DF2": [6.4, 7.5, 8.3], "r²SCAN+rVV10": [6.2, 7.4, 8.2], "optB88-vdW": [6.1, 7.2, 8.0], "RPBE": [6.3, 7.4, 8.2], "range": [0.3, 0.3, 0.3], "range_without_RPBE": [0.3, 0.3, 0.3]}}, "backward": {"rev-vdW-DF2_zero_point_change_to_the_top_eV": -0.01, "rev-vdW-DF2_prefactor_over_the_top_at_300_°C_per_s": "8.7e+12", "log10_rate_constant_per_s": {"rev-vdW-DF2": [7.1, 8.1, 8.9], "r²SCAN+rVV10": [7.0, 8.1, 8.8], "optB88-vdW": [6.4, 7.6, 8.4], "RPBE": [7.1, 8.2, 8.9], "range": [0.7, 0.6, 0.5], "range_without_RPBE": [0.7, 0.5, 0.5]}}}, "in_rev-vdW-DF2": {"apart": {"acac*": "O to 1 Si (×2); C to 1 Co (×2)", "CH3C(O)CHC(CH2)O*": "C to 1 Co (×2); O to 1 Si (×2)", "H*": "H to 1 Co and 1 Si"}, "along_the_path": {"before": {"eV_against_the_top_on_the_structures_mesh": -0.26, "parting_C10–H13_Å": 1.17, "bonded": "O to 1 Si (×2); C to 1 Co (×2); H to 1 Co"}, "top": {"eV_against_the_top_on_the_structures_mesh": 0.0, "parting_C10–H13_Å": 1.59, "bonded": "O to 1 Si (×2); C to 1 Co (×2); H to 1 Co"}, "after": {"eV_against_the_top_on_the_structures_mesh": -0.27, "parting_C10–H13_Å": 2.25, "bonded": "O to 1 Si (×2); C to 1 Co (×2); H to 2 Co"}}, "at_the_top": {"bonds_to_the_slab_Å": {"O6–Si(s)": [1.74], "C9–Co(s)": [2.18], "C10–Co(s)": [2.09], "H13–Co(s)": [1.53], "O14–Si(s)": [1.72]}, "own_bonds_Å": {"C1–C5": 1.49, "C5–O6": 1.36, "C5–C7": 1.36, "C7–C9": 1.46, "C9–C10": 1.43, "C9–O14": 1.4}, "bader_charge_e": -1.61, "bader_charges_e": {"C1": 0.03, "C5": 0.55, "O6": -1.34, "C7": -0.03, "C9": 0.41, "C10": -0.11, "O14": -1.3}, "work_function_eV": {"clean": 4.79, "with_it": 4.46}, "d_band_centre_of_the_bonded_atoms_when_clean_eV": -1.05, "largest_move_of_a_slab_atom_Å": 0.22, "wavenumbers_cm-1": "868i 82 99 138 157 186 215 242 301 343 396 414 449 489 511 572 592 657 765 831 876 921 975 1001 1011 1068 1123 1196 1280 1312 1352 1407 1415 1422 1580 1818 2917 2971 3008 3036 3091 3096", "structure_Å": "C1 0.00 0.00 3.24; H2 0.75 -0.13 4.04; H3 0.09 -0.87 2.57; H4 -1.00 0.01 3.69; C5 0.28 1.26 2.50; O6 1.48 1.26 1.86; C7 -0.57 2.33 2.45; H8 -1.55 2.25 2.91; C9 -0.23 3.65 1.92; C10 1.07 4.23 2.07; H11 1.78 3.66 2.69; H12 1.11 5.31 2.21; H13 2.13 3.95 0.90; O14 -1.33 4.51 1.80; Si(s) 1.78 1.60 0.19; Co(s) 0.87 3.78 0.04; Si(s) -1.40 4.88 0.13"}}, "run_times": ["a search for a fragment's poses with the learned potential PET-MAD (110 atoms): 1,300 s on 16 vCPUs (AMD EPYC).", "a search for a step's saddles with the learned potential PET-MAD (110 atoms): 1,183 s on 16 vCPUs (AMD EPYC).", "rev-vdW-DF2 search for a saddle and its ends in our DFT code, with the learned potential PET-MAD choosing the steps, 2 runs (110 atoms): 439 to 1,611 s each on 16 vCPUs (AMD EPYC, Intel Xeon).", "rev-vdW-DF2 relaxation of a slab in our DFT code (96 atoms): 26 s on 16 vCPUs (AMD EPYC).", "rev-vdW-DF2 single point on a slab in our DFT code, with a search for lower electronic states, 3 runs (96 to 110 atoms): 18 to 714 s each on 16 vCPUs (AMD EPYC).", "r²SCAN+rVV10 single point on a slab in our DFT code, with a search for lower electronic states, 2 runs (96 to 110 atoms): 173 to 218 s each on 16 vCPUs (AMD EPYC).", "optB88-vdW single point on a slab in our DFT code, with a search for lower electronic states, 2 runs (96 to 110 atoms): 42 to 89 s each on 16 vCPUs (AMD EPYC).", "RPBE single point on a slab in our DFT code, with a search for lower electronic states, 2 runs (96 to 110 atoms): 36 to 68 s each on 16 vCPUs (AMD EPYC).", "searches for saddles and their ends with a learned potential, and not DFT (110 atoms): 29 s on one shared H100.", "rev-vdW-DF2 force constants of an adsorbate by finite differences in our DFT code, 3 runs (110 atoms): 628 to 837 s each on 16 vCPUs (AMD EPYC)."]}